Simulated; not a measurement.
{"formula": "Pt12In3Sb", "space_group": "P4/mmm", "property": "optical response and colour of a metal", "method": {"name": "r²SCAN", "program": "dft", "known_error": "In our tests on 21 metals, its reflectance near 633 nm missed the measured one by 4 percentage points in the median, but by 19 to 28 in copper, TiN and AuAl₂, and in an earlier test by 38 in VN."}, "notes": ["The spectrum is that of independent particles, without local fields or spin–orbit coupling. The free electrons' damping isn't calculated, but taken as 0.1 eV. The transitions between bands are smeared by 0.1 eV, and their lifetimes, which would smooth peaks and dips, are left out.", "A reflectance is a flat surface's at normal incidence, and the colour is that of its mirror reflection in daylight. They and ε are means over polarisations. The film is free-standing and has that mean ε, and the sunlight is AM1.5G. The sphere is far smaller than the wavelength, and a value for a range is a mean over photon energy.", "The lowest plasmon is taken as the first energy at which ε₁ rises through zero with an ε₂ under 2, or under 5 if that zero is sharp. The strongest peak of energy loss can lie far higher. Over 8 eV ε₁ often grazes zero, so the plasmon can be many eV wide, and another zero could have counted. Its energy hasn't been tested against measurement."], "structure": {"cell": {"a": 4.018, "c": 16.108}, "sites": [["Pt", "1a", 0, 0, 0], ["Pt", "1b", 0, 0, 0.5], ["Pt", "2g", 0, 0, 0.2499], ["Pt", "4i", 0, 0.5, 0.1241], ["Pt", "4i", 0, 0.5, 0.3741], ["In", "1c", 0.5, 0.5, 0], ["In", "2h", 0.5, 0.5, 0.2464], ["Sb", "1d", 0.5, 0.5, 0.5]], "relaxed_in": "r²SCAN", "starting_structure": "a calculated one from the Alexandria database"}, "values": {"unscreened_plasma_energy_of_free_electrons_eV": 2.68, "least_unscreened_plasma_energy_over_polarisations_eV": 2.04, "polarisation_of_plasmon_and_onset": "across c", "lowest_plasmon_eV": 22.49, "interband_onset_eV": null, "reflectance_percent": {"450 nm": 60, "550 nm": 62, "633 nm": 65, "650 nm": 65}, "permittivity_at_633_nm": {"ε1": -2.0, "ε2": 40}, "interband_ε2": {"0.5 eV": 23, "0.75 eV": 26, "1 eV": 33, "1.25 eV": 40, "1.5 eV": 43, "2 eV": 38, "3 eV": 18, "5 eV": 6.9}, "plasmonic_quality_−ε1/ε2_at_633_nm": 0.05, "colour_CIELAB": {"L*": 83, "a*": 1, "b*": 2, "C*": 2}, "sunlight_absorbed_by_an_opaque_piece_percent": 39, "daylight_through_a_10_nm_film_percent": 13, "width_of_hyperbolic_range_eV": 0.0, "absorption_of_a_small_sphere_in_water_um2_per_um3": {"400 to 700 nm": 10, "700 to 1350 nm": 2.5}, "mean_interband_ε2_from_800_to_2500_nm": 33}, "ground_state": {"method": "r²SCAN", "program": "dft", "energy_above_hull_meV_per_atom": 12, "magnetic_order": "none"}, "notes_on_the_results": {"notes": ["The free electrons' plasma energy is 2.68 eV (3.0 across c and 2.0 along c). The plasmon is given for light polarised across c, where the crystal conducts best. That polarisation's ε₁ first rises through zero at 0.49 eV, but with an ε₂ of 30 that is too damped to count as a plasmon. The lowest zero that is sharp, or has little loss, is the plasmon at 22.49 eV.", "Up to 8 eV, the mean ε₂ of the transitions between bands has local peaks of 47 at 1.7 eV and 7.4 at 6.3 eV. For light polarised across c, the ε₂ of the transitions between bands is already over 1 at 0.3 eV, the lowest energy that is looked at, so no onset is given. A clear window, in which it stays under 1 just above the plasmon, is looked for only where the plasmon lies under 5 eV.", "At 633 nm, by axis, ε is 0.77 + 41i across c and −7.5 + 38i along c. Depending on the polarisation, it reflects 64% across c and 67% along c, a contrast of 2 points by the unrounded values.", "The absorption of a small sphere of it in water has no strong, clear peak between 0.5 and 5 eV, but rises to 68 μm² per μm³ by 5 eV. The sphere's plasmon needs ε₁ near −3.5 and a small ε₂.", "From 6.44 eV to 6.84 eV, ε₁ is negative for one polarisation and positive for another, and that is the widest of several such stretches. But to count as hyperbolic it has to be larger in size than ε₂ in both, and no such range is 0.05 eV wide. Within that stretch it comes nearest at 6.75 eV, where ε is 0.37 + 6.5i across c and −0.38 + 6.4i along c."]}, "run_times": {"this_property": ["r²SCAN single point with independent-particle optics (16 atoms, 256 k-points, 128-point k-mesh for the optics, 276 bands, k·p interpolation between the k-points): 3.4 min on 4 vCPUs (AMD EPYC)."]}}